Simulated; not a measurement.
{"formula": "Cu3N", "space_group": "Pm-3m", "property": "the gap, split-off energies, and Rashba and valley splittings of an insulator", "method": {"name": "a study of the band edges with spin–orbit coupling, starting from the crystal as relaxed in r²SCAN", "program": "dft", "settings": {"functional": "r2SCAN"}, "run_in": "r²SCAN with spin–orbit coupling", "as_run": ["The DFT code calculated the crystal again in r²SCAN with spin–orbit coupling, self-consistently and with no atom moved."], "in_general": "The DFT code finds the band edges self-consistently with spin–orbit coupling, on the ground state's structure. A Rashba or other linear coefficient is half the slope at which the spins' branches part, from where time reversal joins them. In r²SCAN, split-off energies lie typically 5% under the measurements in Carrier and Wei (arXiv:cond-mat/0403409). One giant Rashba splitting matches Sakano's photoemission (arXiv:1205.3005). The gaps are too narrow. The DFT code gives the levels and spins. Our own scripts take their differences and slopes, and take the crystal field out of a split-off energy by Hopfield's model."}, "notes": ["The DFT code calculated the crystal again in r²SCAN with spin–orbit coupling, self-consistently and with no atom moved.", "The crystal has an inversion, which with time reversal keeps every level twofold, so no band's spins are split."], "structure": {"cell": {"a": 3.788}, "sites": [["Cu", "3c", 0, 0.5, 0.5], ["N", "1b", 0.5, 0.5, 0.5]], "relaxed_in": "r²SCAN", "starting_structure": "a measured one from the Crystallography Open Database"}, "values": {"band_gap_with_spin–orbit_coupling_in_r²SCAN_in_eV": 0.16, "split-off_energy_of_the_valence_edge_in_r²SCAN_in_eV": 0.105, "spin_splitting_at_the_valence_edge_in_r²SCAN_in_meV": 0, "linear_coefficient_of_the_valence_edge's_spin_splitting_in_r²SCAN_in_eV_Å": 0, "share_of_Rashba's_pattern_in_the_valence_edge's_spins_in_r²SCAN_in_%": 0, "share_of_the_valence_edge's_spins_on_one_axis_in_r²SCAN_in_%": null, "overall_share_of_the_valence_edge's_spins_on_one_axis_in_r²SCAN_in_%": null, "split-off_energy_of_the_conduction_edge_in_r²SCAN_in_eV": null, "spin_splitting_at_the_conduction_edge_in_r²SCAN_in_meV": 0, "linear_coefficient_of_the_conduction_edge's_spin_splitting_in_r²SCAN_in_eV_Å": 0, "share_of_Rashba's_pattern_in_the_conduction_edge's_spins_in_r²SCAN_in_%": 0, "share_of_the_conduction_edge's_spins_on_one_axis_in_r²SCAN_in_%": null, "overall_share_of_the_conduction_edge's_spins_on_one_axis_in_r²SCAN_in_%": null, "valley_splitting_of_the_valence_edge_in_r²SCAN_in_meV": 0}, "notes_on_the_results": {"notes": ["Band gap with the coupling: 0.16 eV, indirect, from R to M, against 0.23 eV without it.", "Without the coupling, the valence edge at R is a threefold level. With it, the edge there is twofold, counting spins, and a fourfold level lies 105 meV lower, which is the split-off energy. The coupling has the reverse of its sign in p orbitals, so papers often give this energy a minus sign.", "Without the coupling, the conduction edge isn't a threefold level that lies clear of the other bands, so it gets no split-off energy."]}, "run_times": {"this_calculation": ["r²SCAN+SOC single point with band energies (4 atoms, 256 k-points, with a search for the band edges over many further k-points): 5 s on 4 vCPUs (AMD EPYC)."]}}